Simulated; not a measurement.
{"formula": "LaWO4Br", "space_group": "C2/m", "property": "relaxed structure and formation energy", "method": {"name": "r²SCAN", "program": "dft", "known_error": "On oxides and halides in our tests, it missed measured formation enthalpies by 0.07 eV per atom and volumes by 1% on average. Its competing phases and elements may have used any of our builds. Put on one zero, their energies agreed within 0.13 meV per atom in nine of ten, but about one magnetic run in fifty ended in another state."}, "notes": ["A learned potential took the relaxation's first steps, and DFT finished it. No distortion of lower symmetry was looked for, except any that an order of spins or orbitals brings, so the crystal may be unstable against one.", "The values with spin–orbit coupling rest on a further run, with no atom moved. All the others leave it out.", "The hull is built from a list of measured and predicted phases of these elements, in the same method. Most of those were relaxed by a learned potential and then loosely by DFT, which in a few left the potential's cell as it was.", "In our tests the cohesive energies of 22 transition metals missed by 0.4 eV per atom on average, and a compound carries its elements' errors in proportion.", "A label such as O1 counts that element's sites, in the structure's order.", "Our list of phases has no other structure of this formula, so none was compared.", "In a wide-gap oxide of Ti, V, Nb, Ta, Mo or W, the gap in r²SCAN is typically 0 to 15% below the measured edge of absorption, by our tests."], "structure": {"cell": {"a": 10.859, "b": 7.574, "c": 7.165, "beta": 106.24}, "sites": [["La", "4i", 0.2314, 0, 0.1297], ["W", "4i", 0.3656, 0, 0.739], ["O", "4i", 0.3002, 0, 0.4842], ["O", "4i", 0.4653, 0, 0.2027], ["O", "8j", 0.1904, 0.3168, 0.1489], ["Br", "4i", 0.0168, 0, 0.7534]], "relaxed_in": "r²SCAN", "before_relaxation": {"source": "a calculated one from the Alexandria database", "space_group": "C2/m", "cell": {"a": 10.957, "b": 7.654, "c": 7.253, "beta": 106.63}, "sites": [["La", "4i", 0.2304, 0, 0.1292], ["W", "4i", 0.3654, 0, 0.7379], ["O", "4i", 0.3003, 0, 0.4798], ["O", "4i", 0.4628, 0, 0.1996], ["O", "8j", 0.1929, 0.3148, 0.1514], ["Br", "4i", 0.0151, 0, 0.7554]]}}, "values": {"formation_energy_eV_per_atom": -2.771, "energy_above_hull_meV_per_atom": 0, "cohesive_energy_eV_per_atom": 6.28, "band_gap_eV": 3.01, "gap_is_direct": false, "least_direct_gap_eV": 3.21, "density_g_per_cm3": 5.48, "volume_Å3_per_atom": 20.21, "magnetic_order": "none", "formation_energy_with_spin_orbit_eV_per_atom": -2.764, "band_gap_with_spin_orbit_eV": 2.96, "least_direct_gap_with_spin_orbit_eV": 3.16, "dimensions_of_bonding": 3, "is_polar": false, "nearest_neighbours_Å": {"W–O": 1.76, "La–O": 2.44, "La–Br": 3.03}, "neighbours": {"La": "6 O (1 at 2.44, 3 at 2.45 and 2 at 2.75 Å) and 2 Br at 3.03 and 3.04 Å [LaO₆Br₂ triangular dodecahedron]", "W": "4 O (1 at 1.76, 1 at 1.77 and 2 at 1.79 Å) [WO₄ tetrahedron, angles 101 to 112°]", "O1": "1 W at 1.76 Å and 1 La at 2.44 Å", "O2": "1 W at 1.77 Å and 1 La at 2.45 Å", "O3": "1 W at 1.79 Å and 2 La at 2.45 and 2.75 Å", "Br": "2 La at 3.03 and 3.04 Å (106° apart)"}, "shortest_distances_of_other_pairs_Å": {"La–W": 3.5}, "lowest_mixture_of_other_formulas": [{"formula": "La2W3O12", "space_group": "C2/c", "share_of_atoms": 0.809, "formation_energy_eV_per_atom": -2.867, "structure_is_from": "the Materials Project"}, {"formula": "LaBr3", "space_group": "P6_3/m", "share_of_atoms": 0.191, "formation_energy_eV_per_atom": -2.303, "structure_is_from": "the Materials Project"}], "energy_above_that_mixture_meV_per_atom": -12}, "notes_on_the_results": {"notes": ["Through its 6 O and 2 Br, La shares edges with 3 La and 1 W, and corners with 4 W. Through its 4 O, W shares an edge with 1 La, and corners with 4 La.", "The formation energy is relative to double hcp La, bcc W, O₂ molecules and solid Br₂.", "No moments survive from a start with parallel spins.", "The band gap is indirect, from Γ to the zone-boundary point k = (0, 0, 0.5). The least direct gap lies at a point near k = (0, 0.25, 0). Here k is in the reciprocal axes of the conventional cell."]}, "run_times": {"relaxation_and_ground_state": ["The learned potential PET-MAD, first guess at the structure, which DFT may not use (14 atoms): 14 s on 4 vCPUs (AMD EPYC).", "r²SCAN single point, 3 runs (14 atoms): from 9 s (24 k-points) to 28 s (144 k-points) on 4 vCPUs (Intel Xeon), summing to 52 s.", "r²SCAN relaxation (14 atoms, 30 k-points, 6 steps): 22 s on 4 vCPUs (Intel Xeon).", "r²SCAN single point with band energies (14 atoms, 30 k-points, bands at 77 k-points): 29 s on 16 vCPUs (Intel Xeon).", "r²SCAN single point with band energies, 2 runs (14 atoms, 30 k-points): 12 s (bands at 15 k-points) and 18 s (bands at 25 k-points) on 4 vCPUs (Intel Xeon).", "r²SCAN+SOC single point with band energies (14 atoms, 24 k-points, bands at 12 k-points): 8 s on 16 vCPUs (Intel Xeon).", "Together these used 18 vCPU-minutes."]}}